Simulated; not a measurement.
{"series": "Wet etching of Si(OH)₂F–GeH₃, with 3 further water molecules", "what_changes": "the etchant", "about": "These values are gathered from the members' own records, and the series may have further members that aren't given here. A pair of members is compared in the methods that have both. The methods disagree on it if two put it in opposite orders, each by more than any stated margin, and it's otherwise too close to tell if one is within that margin. Signs are counted likewise. A percentage is null where the mean size is within the margin. Agreement between methods doesn't show that they're right.", "quantities": [{"quantity": "the free-energy barrier at 25 °C, in kJ/mol, as the largest rise from the separate reactants, their complex or an intermediate", "methods_and_checks": ["Each cluster is a free molecule, whose name gives the bond that breaks after a dash, or as atoms 1 and 2 of its SMILES, and one step's rate isn't a film's etch rate. The functionals' values are def2-TZVPD single points by PySCF 2.15.1, in SMD water unless another continuum is named, on B3LYP-D4's structures, which a learned potential proposed, and with B3LYP-D4's vibrations. Any CCSD(T) is Psi4 1.11's DLPNO, with MP2's correction to the basis limit and ωB97M-V's solvation. The separate reactants are the cluster alone, and the etchant with its waters, each at 1 mol/L but for water, which is pure. Every method's barrier is along the path whose top is the lowest found by ωB97M-V, though it may start from a minimum beside that path, and every method's highest free energy is on that same path, which needn't be the lowest by the other methods. These calculations missed their check against measurements. ωB97M-V's barriers are 13 kJ/mol (17%) off on average for molecules in water, and order 49 of 53 clearly different pairs rightly, but its differences are about as far off as the measured ones are large. Against films' etch rates it's 27 kJ/mol (30%) off for Si, Ge and their compounds, and 44 (54%) too low for metals' oxides. It orders only 24 of 35 clear pairs of films rightly, and wrongly makes nitride faster than silica in dilute HF, and Ge slower than Si in H₂O₂.", {"for": ["OH⁻"], "about": "Water's own path also runs in such a bath, so a barrier above water's doesn't mean that this etchant slows the step."}, {"for": ["H₂O₂, as an oxidant", "HO₂⁻, as an oxidant", "peracetic acid, as an oxidant"], "about": "In our oxidations by peroxides, ωB97M-V is on average 14 kJ/mol (about 12% of the barrier) above CCSD(T) at 100 highest saddles whose O–O is over 1.7 Å, by up to 49, but on average level with it at 292 shorter ones. So a barrier with a long O–O is probably too high, and its choice between two mechanisms with unlike O–O lengths is unreliable."}, {"for": ["H₂O₂, as an oxidant", "HO₂⁻, as an oxidant", "peracetic acid, as an oxidant"], "about": "The products' complex is the lowest oxidised form that was found, which may lie further steps beyond the last saddle."}], "members": [{"member": "water", "note": "Associative.", "ωB97M-V": 70.9, "PBE0-D3(BJ)": 68.4, "r²SCAN-D4": 60.5, "LC-ωPBE-D3(BJ)": 86.5, "ωB97M-V in C-PCM": 78.7}, {"member": "OH⁻", "note": "Associative.", "ωB97M-V": 51.3, "PBE0-D3(BJ)": 54.6, "r²SCAN-D4": 49.8, "LC-ωPBE-D3(BJ)": 52.9, "ωB97M-V in C-PCM": 43.0}, {"member": "HF", "note": "Associative.", "ωB97M-V": 58.8, "PBE0-D3(BJ)": 63.7, "r²SCAN-D4": 56.2, "LC-ωPBE-D3(BJ)": 80.4, "ωB97M-V in C-PCM": 67.3}, {"member": "F⁻", "note": "Associative.", "ωB97M-V": 30.8, "PBE0-D3(BJ)": 36.7, "r²SCAN-D4": 27.8, "LC-ωPBE-D3(BJ)": 59.8, "ωB97M-V in C-PCM": 24.2}, {"member": "HF₂⁻", "note": "Associative.", "ωB97M-V": 50.4, "PBE0-D3(BJ)": 52.5, "r²SCAN-D4": 41.7, "LC-ωPBE-D3(BJ)": 78.7, "ωB97M-V in C-PCM": 40.7}, {"member": "H₂O₂, as an oxidant", "note": "Oxidation in several steps.", "ωB97M-V": 85.2, "PBE0-D3(BJ)": 68.8, "r²SCAN-D4": 40.1, "LC-ωPBE-D3(BJ)": 105.4, "ωB97M-V in C-PCM": 88.6}, {"member": "HO₂⁻, as an oxidant", "note": "Oxidation in several steps. Its record lists a doubt.", "ωB97M-V": 32.7, "PBE0-D3(BJ)": 35.5, "r²SCAN-D4": 29.8, "LC-ωPBE-D3(BJ)": 49.8, "ωB97M-V in C-PCM": 34.1}, {"member": "peracetic acid, as an oxidant", "note": "Oxidation in several steps.", "ωB97M-V": 68.2, "PBE0-D3(BJ)": 54.6, "r²SCAN-D4": 40.3, "LC-ωPBE-D3(BJ)": 85.8, "ωB97M-V in C-PCM": 71.7}], "agreement": {"margin": 4.0, "all methods": {"on_each_member's_sign": {"agree": 8, "disagree": 0}, "on_each_pair's_order": {"agree": 14, "disagree": 8, "too_close_to_tell": 6}}, "PBE0-D3(BJ) against ωB97M-V": {"on_each_member's_sign": {"agree": 8, "disagree": 0}, "on_each_pair's_order": {"agree": 21, "disagree": 1, "too_close_to_tell": 6}, "mean_difference": -1.69, "mean_absolute_difference_as_percent_of_the_mean_size": 11.5, "mean_absolute_difference_in_changes_between_members_as_percent_of_their_mean_size": 42.2}, "r²SCAN-D4 against ωB97M-V": {"on_each_member's_sign": {"agree": 8, "disagree": 0}, "on_each_pair's_order": {"agree": 17, "disagree": 5, "too_close_to_tell": 6}, "mean_difference": -12.8, "mean_absolute_difference_as_percent_of_the_mean_size": 22.8, "mean_absolute_difference_in_changes_between_members_as_percent_of_their_mean_size": 72.7}, "LC-ωPBE-D3(BJ) against ωB97M-V": {"on_each_member's_sign": {"agree": 8, "disagree": 0}, "on_each_pair's_order": {"agree": 22, "disagree": 1, "too_close_to_tell": 5}, "mean_difference": 18.9, "mean_absolute_difference_as_percent_of_the_mean_size": 33.7, "mean_absolute_difference_in_changes_between_members_as_percent_of_their_mean_size": 42.9}, "ωB97M-V in C-PCM against ωB97M-V": {"on_each_member's_sign": {"agree": 8, "disagree": 0}, "on_each_pair's_order": {"agree": 25, "disagree": 0, "too_close_to_tell": 3}, "mean_difference": 0.0, "mean_absolute_difference_as_percent_of_the_mean_size": 11.0, "mean_absolute_difference_in_changes_between_members_as_percent_of_their_mean_size": 38.0}}}, {"quantity": "the path's highest free energy above the separate reactants at 25 °C, in kJ/mol", "methods_and_checks": ["Each cluster is a free molecule, whose name gives the bond that breaks after a dash, or as atoms 1 and 2 of its SMILES, and one step's rate isn't a film's etch rate. The functionals' values are def2-TZVPD single points by PySCF 2.15.1, in SMD water unless another continuum is named, on B3LYP-D4's structures, which a learned potential proposed, and with B3LYP-D4's vibrations. Any CCSD(T) is Psi4 1.11's DLPNO, with MP2's correction to the basis limit and ωB97M-V's solvation. The separate reactants are the cluster alone, and the etchant with its waters, each at 1 mol/L but for water, which is pure. Every method's barrier is along the path whose top is the lowest found by ωB97M-V, though it may start from a minimum beside that path, and every method's highest free energy is on that same path, which needn't be the lowest by the other methods. These calculations missed their check against measurements. ωB97M-V's barriers are 13 kJ/mol (17%) off on average for molecules in water, and order 49 of 53 clearly different pairs rightly, but its differences are about as far off as the measured ones are large. Against films' etch rates it's 27 kJ/mol (30%) off for Si, Ge and their compounds, and 44 (54%) too low for metals' oxides. It orders only 24 of 35 clear pairs of films rightly, and wrongly makes nitride faster than silica in dilute HF, and Ge slower than Si in H₂O₂.", {"for": ["OH⁻"], "about": "Water's own path also runs in such a bath, so a barrier above water's doesn't mean that this etchant slows the step."}, {"for": ["H₂O₂, as an oxidant", "HO₂⁻, as an oxidant", "peracetic acid, as an oxidant"], "about": "In our oxidations by peroxides, ωB97M-V is on average 14 kJ/mol (about 12% of the barrier) above CCSD(T) at 100 highest saddles whose O–O is over 1.7 Å, by up to 49, but on average level with it at 292 shorter ones. So a barrier with a long O–O is probably too high, and its choice between two mechanisms with unlike O–O lengths is unreliable."}, {"for": ["H₂O₂, as an oxidant", "HO₂⁻, as an oxidant", "peracetic acid, as an oxidant"], "about": "The products' complex is the lowest oxidised form that was found, which may lie further steps beyond the last saddle."}], "members": [{"member": "water", "ωB97M-V": 70.9, "PBE0-D3(BJ)": 68.4, "r²SCAN-D4": 60.5, "LC-ωPBE-D3(BJ)": 86.5, "ωB97M-V in C-PCM": 78.7}, {"member": "OH⁻", "ωB97M-V": 28.4, "PBE0-D3(BJ)": 29.7, "r²SCAN-D4": 21.3, "LC-ωPBE-D3(BJ)": 35.5, "ωB97M-V in C-PCM": 14.5}, {"member": "HF", "ωB97M-V": 58.8, "PBE0-D3(BJ)": 63.7, "r²SCAN-D4": 56.2, "LC-ωPBE-D3(BJ)": 80.4, "ωB97M-V in C-PCM": 67.3}, {"member": "F⁻", "ωB97M-V": 30.8, "PBE0-D3(BJ)": 36.7, "r²SCAN-D4": 27.8, "LC-ωPBE-D3(BJ)": 59.8, "ωB97M-V in C-PCM": 17.7}, {"member": "HF₂⁻", "ωB97M-V": 50.4, "PBE0-D3(BJ)": 52.5, "r²SCAN-D4": 41.7, "LC-ωPBE-D3(BJ)": 78.7, "ωB97M-V in C-PCM": 40.7}, {"member": "H₂O₂, as an oxidant", "ωB97M-V": 85.2, "PBE0-D3(BJ)": 68.8, "r²SCAN-D4": 40.1, "LC-ωPBE-D3(BJ)": 105.4, "ωB97M-V in C-PCM": 88.6}, {"member": "HO₂⁻, as an oxidant", "ωB97M-V": 26.2, "PBE0-D3(BJ)": 23.0, "r²SCAN-D4": 15.6, "LC-ωPBE-D3(BJ)": 46.3, "ωB97M-V in C-PCM": 16.1}, {"member": "peracetic acid, as an oxidant", "ωB97M-V": 68.2, "PBE0-D3(BJ)": 54.6, "r²SCAN-D4": 40.3, "LC-ωPBE-D3(BJ)": 85.8, "ωB97M-V in C-PCM": 71.7}], "agreement": {"margin": 4.0, "all methods": {"on_each_member's_sign": {"agree": 8, "disagree": 0}, "on_each_pair's_order": {"agree": 17, "disagree": 4, "too_close_to_tell": 7}}, "PBE0-D3(BJ) against ωB97M-V": {"on_each_member's_sign": {"agree": 8, "disagree": 0}, "on_each_pair's_order": {"agree": 22, "disagree": 1, "too_close_to_tell": 5}, "mean_difference": -2.69, "mean_absolute_difference_as_percent_of_the_mean_size": 11.9, "mean_absolute_difference_in_changes_between_members_as_percent_of_their_mean_size": 36.0}, "r²SCAN-D4 against ωB97M-V": {"on_each_member's_sign": {"agree": 8, "disagree": 0}, "on_each_pair's_order": {"agree": 19, "disagree": 3, "too_close_to_tell": 6}, "mean_difference": -14.4, "mean_absolute_difference_as_percent_of_the_mean_size": 27.5, "mean_absolute_difference_in_changes_between_members_as_percent_of_their_mean_size": 58.2}, "LC-ωPBE-D3(BJ) against ωB97M-V": {"on_each_member's_sign": {"agree": 8, "disagree": 0}, "on_each_pair's_order": {"agree": 24, "disagree": 0, "too_close_to_tell": 4}, "mean_difference": 19.9, "mean_absolute_difference_as_percent_of_the_mean_size": 38.1, "mean_absolute_difference_in_changes_between_members_as_percent_of_their_mean_size": 30.7}, "ωB97M-V in C-PCM against ωB97M-V": {"on_each_member's_sign": {"agree": 8, "disagree": 0}, "on_each_pair's_order": {"agree": 24, "disagree": 0, "too_close_to_tell": 4}, "mean_difference": -2.95, "mean_absolute_difference_as_percent_of_the_mean_size": 16.7, "mean_absolute_difference_in_changes_between_members_as_percent_of_their_mean_size": 42.2}}}, {"quantity": "the free energy of the whole reaction with the neutral reagent, between separate molecules with no explicit water at 25 °C, in kJ/mol", "methods_and_checks": ["Each cluster is a free molecule, whose name gives the bond that breaks after a dash, or as atoms 1 and 2 of its SMILES, and one step's rate isn't a film's etch rate. The functionals' values are def2-TZVPD single points by PySCF 2.15.1, in SMD water unless another continuum is named, on B3LYP-D4's structures, which a learned potential proposed, and with B3LYP-D4's vibrations. Any CCSD(T) is Psi4 1.11's DLPNO, with MP2's correction to the basis limit and ωB97M-V's solvation. The separate reactants are the cluster alone, and the etchant with its waters, each at 1 mol/L but for water, which is pure.", "Against eight measured equilibria, ωB97M-V's net reactions are 28 kJ/mol (109%) too favourable for the four in which HF replaces a borate's OH, and 6 (47%) off on average for the rest.", {"for": ["HF"], "about": "Against the NBS tables (Wagman et al., J. Phys. Chem. Ref. Data 11, Suppl. 2, 1982), ωB97M-V in SMD hydrates a lone HF 14 kJ/mol (43%) too weakly, and a water 4 kJ/mol (16%) too strongly, which by itself makes the side with HF too high."}], "members": [{"member": "water", "ωB97M-V": -109.7, "PBE0-D3(BJ)": -95.3, "r²SCAN-D4": -108.1, "LC-ωPBE-D3(BJ)": -101.3, "CCSD(T)": -108.3, "ωB97M-V in C-PCM": -115.2}, {"member": "HF", "ωB97M-V": -138.5, "PBE0-D3(BJ)": -122.9, "r²SCAN-D4": -139.5, "LC-ωPBE-D3(BJ)": -128.6, "CCSD(T)": -138.4, "ωB97M-V in C-PCM": -141.4}, {"member": "H₂O₂, as an oxidant", "ωB97M-V": -471.4, "PBE0-D3(BJ)": -451.1, "r²SCAN-D4": -462.8, "LC-ωPBE-D3(BJ)": -464.6, "CCSD(T)": -480.0, "ωB97M-V in C-PCM": -469.5}, {"member": "peracetic acid, as an oxidant", "ωB97M-V": -474.7, "PBE0-D3(BJ)": -452.1, "r²SCAN-D4": -456.6, "LC-ωPBE-D3(BJ)": -469.0, "CCSD(T)": -480.7, "ωB97M-V in C-PCM": -470.9}], "agreement": {"margin": 4.0, "all methods": {"on_each_member's_sign": {"agree": 4, "disagree": 0}, "on_each_pair's_order": {"agree": 5, "disagree": 1}}, "PBE0-D3(BJ) against ωB97M-V": {"on_each_member's_sign": {"agree": 4, "disagree": 0}, "on_each_pair's_order": {"agree": 5, "disagree": 0, "too_close_to_tell": 1}, "mean_difference": 18.2, "mean_absolute_difference_as_percent_of_the_mean_size": 6.1, "mean_absolute_difference_in_changes_between_members_as_percent_of_their_mean_size": 2.1}, "r²SCAN-D4 against ωB97M-V": {"on_each_member's_sign": {"agree": 4, "disagree": 0}, "on_each_pair's_order": {"agree": 5, "disagree": 0, "too_close_to_tell": 1}, "mean_difference": 6.82, "mean_absolute_difference_as_percent_of_the_mean_size": 2.5, "mean_absolute_difference_in_changes_between_members_as_percent_of_their_mean_size": 4.5}, "LC-ωPBE-D3(BJ) against ωB97M-V": {"on_each_member's_sign": {"agree": 4, "disagree": 0}, "on_each_pair's_order": {"agree": 5, "disagree": 0, "too_close_to_tell": 1}, "mean_difference": 7.7, "mean_absolute_difference_as_percent_of_the_mean_size": 2.6, "mean_absolute_difference_in_changes_between_members_as_percent_of_their_mean_size": 1.0}, "CCSD(T) against ωB97M-V": {"on_each_member's_sign": {"agree": 4, "disagree": 0}, "on_each_pair's_order": {"agree": 5, "disagree": 0, "too_close_to_tell": 1}, "mean_difference": -3.28, "mean_absolute_difference_as_percent_of_the_mean_size": 1.3, "mean_absolute_difference_in_changes_between_members_as_percent_of_their_mean_size": 2.5}, "ωB97M-V in C-PCM against ωB97M-V": {"on_each_member's_sign": {"agree": 4, "disagree": 0}, "on_each_pair's_order": {"agree": 5, "disagree": 0, "too_close_to_tell": 1}, "mean_difference": -0.675, "mean_absolute_difference_as_percent_of_the_mean_size": 1.2, "mean_absolute_difference_in_changes_between_members_as_percent_of_their_mean_size": 2.3}}}]}